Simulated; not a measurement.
{"formula": "AlTaS4", "space_group": "P2/m", "property": "a calculation that gave no result", "of": {"calculation": "the electrons' response", "settings": {"functional": "hse06"}}, "method": {"name": "the electrons' response in HSE06, for the crystal as relaxed in r²SCAN+rVV10", "program": "dft"}, "caution": "The crystal's structure or ground state is in some doubt; see the notes after the results.", "structure": {"cell": {"a": 6.035, "b": 3.431, "c": 6.254, "beta": 109.13}, "sites": [["Al", "1a", 0, 0, 0], ["Ta", "1e", 0.5, 0.5, 0], ["S", "2m", 0.2567, 0, 0.7553], ["S", "2n", 0.237, 0.5, 0.2262]], "relaxed_in": "r²SCAN+rVV10", "starting_structure": "a calculated one from the Alexandria database"}, "ground_state": {"method": "r²SCAN+rVV10", "program": "dft", "energy_above_hull_meV_per_atom": 47, "magnetic_order": "none"}, "notes_on_the_results": {"notes": ["The hybrid's run starts from a semilocal one with whole bands filled, and that did not reach self-consistency, as can happen where it has no gap.", "The remaining notes are on the crystal's structure and ground state.", "In r²SCAN+rVV10, a gap as narrow as this crystal's is often half the real one, or less."]}, "run_times": {"this_calculation": ["HSE06 single point (6 atoms, 60 k-points): 13 s on 16 vCPUs (Intel Xeon).", "HSE06 DFPT permittivity and Born charges with their ground state, with its SCF unconverged, 2 runs (6 atoms, 60 k-points): 9 to 16 s each on 16 vCPUs (Intel Xeon).", "Together these used 10 vCPU-minutes."]}}